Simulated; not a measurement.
{"formula": "SiP2O7", "space_group": "P6_3/m", "property": "Seebeck coefficient against doping and temperature", "of": {"carriers": "electrons"}, "method": {"name": "Boltzmann equation at a constant relaxation time, on r²SCAN's bands with spin–orbit coupling", "program": "The DFT code and BoltzTraP2 26.3.1", "known_error": "In our only tests with gaps over 1 eV in r²SCAN, on three oxides and TiCoSb, whose gaps reach 2.2 eV, it fell short of all 14 measured coefficients, typically by a third. Our checks add no k-points between the lines that a note describes, so a value can occasionally be off by several times what they show, above all where many bands cross near an edge, as in a supercell."}, "notes": ["Each mass is that of one parabolic band with as many electrons and the same conductivity or Seebeck coefficient.", "The values without an axis are for grains of all orientations side by side.", "While one sign of carrier conducts, the coefficient depends on how the relaxation time changes with energy, and not on its length. The second set of values has scattering in proportion to the density of states, which in doped crystals missed measurements by more, nearly always falling short, and sometimes had the wrong sign.", "The highest power factor is sought among the dopings of 10¹⁷ to 10²¹ per cm³ that give the coefficient the carriers' own sign, and leave the Fermi level within 0.5 eV of the gap.", "Doping only moves the Fermi level in the static crystal's bands, which is crude at 10²¹ per cm³. Phonon drag and polarons are left out, and whether the crystal can be so doped or so heated isn't calculated.", "The remaining notes are on the crystal's structure and ground state.", "A real form can lie above another if it is made at high pressure or temperature. DFT can also misrank two forms, as r²SCAN puts rutile above anatase, and hcp Co above bcc.", "The gap in r²SCAN is typically 20 to 30% too narrow, by our tests."], "caution": "Some of these results are doubtful; see the notes after them.", "structure": {"cell": {"a": 4.718, "c": 12.032}, "sites": [["Si", "2b", 0, 0, 0], ["P", "4f", "1/3", "2/3", 0.12], ["O", "2c", "1/3", "2/3", 0.25], ["O", "12i", 0.0637, 0.3298, 0.086]], "relaxed_in": "r²SCAN", "starting_structure": "a measured one from the Crystallography Open Database"}, "values": {"net_doping_per_cm3": [1e+18, 1e+19, 1e+20, 1e+21], "seebeck_coefficient_microvolt_per_K": {"300 K": [-409, -218, -72, null], "600 K": [-500, -305, -129, null], "900 K": [-554, -357, -172, null]}, "seebeck_coefficient_with_scattering_by_density_of_states_microvolt_per_K": {"300 K": [-365, -177, -48, null], "600 K": [-453, -259, -92, null], "900 K": [-505, -309, -129, null]}, "seebeck_coefficient_by_axis_microvolt_per_K": {"a": {"300 K": [-410, -218, -71, null], "600 K": [-500, -304, -128, null], "900 K": [-553, -356, -171, null]}, "c": {"300 K": [-408, -218, -73, null], "600 K": [-501, -306, -130, null], "900 K": [-556, -359, -175, null]}}, "conductivity_over_relaxation_time_1e18_per_ohm_m_s": {"300 K": [0.054, 0.53, 5.2, null], "600 K": [0.052, 0.52, 5.1, null], "900 K": [0.051, 0.51, 5.0, null]}, "conductivity_over_relaxation_time_by_axis_1e18_per_ohm_m_s": {"a": {"300 K": [0.049, 0.48, 4.7, null], "600 K": [0.047, 0.47, 4.6, null], "900 K": [0.046, 0.46, 4.5, null]}, "c": {"300 K": [0.064, 0.63, 6.2, null], "600 K": [0.062, 0.62, 6.1, null], "900 K": [0.061, 0.61, 6.0, null]}}, "fermi_level_above_the_conduction_band_bottom_eV": {"300 K": [-0.06, 0.01, 0.14, null], "600 K": [-0.17, -0.05, 0.13, null], "900 K": [-0.31, -0.12, 0.1, null]}, "conductivity_mass_in_electron_masses": {"300 K": [0.53, 0.53, 0.54, null], "600 K": [0.54, 0.54, 0.55, null], "900 K": [0.55, 0.55, 0.57, null]}, "seebeck_mass_in_electron_masses": {"300 K": [0.52, 0.52, 0.53, null], "600 K": [0.53, 0.53, 0.53, null], "900 K": [0.53, 0.53, 0.54, null]}, "highest_power_factor_over_relaxation_time_1e10_W_per_m_K2_s": {"300 K": 3.0, "600 K": 8.5, "900 K": 16}, "doping_at_that_power_factor_per_cm3": {"300 K": 4e+19, "600 K": 9e+19, "900 K": 2e+20}, "seebeck_coefficient_at_that_power_factor_microvolt_per_K": {"300 K": -128, "600 K": -134, "900 K": -128}, "gap_of_these_bands_eV": 6.98}, "ground_state": {"method": "r²SCAN", "program": "dft", "energy_above_hull_meV_per_atom": 6, "magnetic_order": "none"}, "notes_on_the_results": {"notes": ["The bands have a gap of 6.98 eV, against a gap of 6.99 eV without spin–orbit coupling.", "The sums count the calculated bands' states within 1.2 eV of the band edges, with BoltzTraP2's limit on the Fermi function's argument (fd._FD_XMAX) set to 60. For the second set, our script finds the mean squared velocity at each energy in bins of 0.005 meV, on up to eight randomly shifted k-meshes.", "BoltzTraP2 interpolated the bands from 203 k-points that symmetry leaves distinct, and misses further points near the edges by about 2 meV. The crystal's lattice planes lie up to 12.0 Å apart, so each k-point near a band edge was put on a line of 12 across the zone, at right angles to those planes. As a check, the sums were repeated with lines of half as many, and with a Fourier series that is smoother from one line to the next, each time with other random shifts. That changes the given tables of Seebeck coefficients and conductivities by 3% or less, with a coefficient's size taken as at least 86 μV/K and at most 500.", "A null Seebeck coefficient at one doping is where the Fermi level would lie over 0.5 eV beyond the gap, which wasn't calculated.", "The remaining notes are on the crystal's structure and ground state.", "The crystal's relaxation began in space group P6_3 with 20 atoms in the primitive cell, and ended within 0.03 Å of the higher symmetry of space group P6_3/m.", "The crystal lies 6 meV per atom above another structure of this formula, a measured one (COD 8103663) in space group P2_1/c."]}, "run_times": {"this_property": ["r²SCAN+SOC single point with band energies, 4 runs (20 atoms, 50 k-points): from 23 s (bands at 27 k-points) to 2.1 min (bands at 127 k-points) on 16 vCPUs, summing to 3.5 min.", "BoltzTraP2, band interpolation and Boltzmann transport, 3 runs (20 atoms, 14 bands): from 22 s (203 irreducible k-points) to 27 s (137 irreducible k-points) on 4 vCPUs (AMD EPYC), summing to 72 s.", "Together these used 61 vCPU-minutes."]}}